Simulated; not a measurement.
{"property": "capture of carriers at a defect's level", "host": "rutile GeO₂", "formula": "GeO2", "space_group": "P4_2/mnm", "defect": "N on a site of O", "symbol": "N_O", "level": "(+2/+1)", "series": ["Capture at the levels of N_O in rutile GeO₂", "Capture at the (+2/+1) level of N_O in rutile GeO₂, alone and with a neighbouring defect", "Capture at the (+2/+1) level of defects on a site of O in rutile GeO₂", "Capture at the (+2/+1) level of N on an anion's site, in several hosts"], "method": "Every value is calculated by DFT, and not measured, in our plane-wave PAW DFT code. Each is under its method's name: the screened hybrid HSE06; DD-r²SCAN, which is r²SCAN with a share of 1/ε∞ = 0.249 of unscreened exact exchange; the middle-range hybrid HISS; or plain r²SCAN, whose gap is too narrow. The cell has 144 sites, on r²SCAN's lattice, with one mean-value k-point and smooth cutoffs centred on 510 eV (HSE06 and HISS) and 540 eV (DD-r²SCAN and r²SCAN). Each charge's start came from a search of many sites, shapes and spins in r²SCAN and HSE06, on an earlier build. HSE06 relaxed those starts. To find two states that a downhill path joins, one charge's structure is then given the other charge and relaxed. Each method relaxed both states at those spins, and followed each along the line through the minima, with closed shells kept unpolarised. Lower electronic states were searched for at both minima's structures, and not at the other points. The points take a looser SCF tolerance than the default, which moved a test's energy by under 0.2 meV. Where the carrier leaves its orbital on the defect, the difference of the two curves is extended as a straight line. Levels have Kumagai and Oba's correction (Phys. Rev. B 89, 195205), and count from that method's own band edges. The ions beyond the cell are added, as a second vibration that a point charge displaces, to the relaxation energies, Huang–Rhys factors, light, barriers and cross-sections. Cross-sections follow Alkauskas, Yan and Van de Walle (Phys. Rev. B 90, 075202), on each method's anharmonic curves. All take HSE06's electron–phonon coupling with the bands within 26 meV of the edge, uncorrected for the cell's charge, and a point charge's Sommerfeld factor at HSE06's harmonic mean mass. That analysis is by our own code. There is no spin–orbit coupling, dispersion term, vibrational entropy or narrowing of the gap by vibrations.", "lab_check": {"result": "This kind missed most of the marks that were set before it was compared with measurements. Only its levels passed. The figures are HSE06's, mostly for Si, Ge and GaN, and no gate oxide or silicon nitride was checked.", "levels": "Passed in HSE06 and DD-r²SCAN, and missed in the other two. 55 of 57 were found, and missed by 0.13 eV on average (10% of the gap), and by up to 0.67. DD-r²SCAN's missed by 0.13, HISS's by 0.18 and r²SCAN's by 0.28. Differences within a host missed by 0.14 eV, which is 90% of their mean size, though those over 0.2 eV had the right sign in 93% of pairs. The only three in oxides (Ga₂O₃ and ZnO) were all about 0.4 eV too shallow (34 to 71% of their depth). HSE06's gaps of GaN and AlN are 8% too narrow, and the other hybrids' 5 to 16% too wide. Oxides' gaps may be further off.", "relaxation_energies": "Missed. 20 were too large by 0.17 eV on average (53% of the measured mean), as an offset and not a factor, and the other hybrids' were larger still. In GaN about 0.07 eV of that comes from how the measured ones are defined. Changes within a host were good to 28%, and those over 0.1 eV had the right sign in 96% of pairs. Ten phonon energies were 37% too low, largely as they leave out the ions beyond the cell.", "light": "Missed. All 16 energies were too low, by 0.45 eV on average (17%; DD-r²SCAN's missed by 12% and HISS's by 11%) and by up to 1.3 in ZnO, though changes over 0.2 eV within a host all had the right sign. Ten widths in GaN were within 11% on average, but their order was unreliable.", "cross_sections": "Missed badly. 30 of 44 got a value. The 16 that release under three times their relaxation energy were off by a median factor of 10, and by up to 10⁵. The other 14 were off by a median factor of about 6,000, and by up to 10¹⁰ or more, nearly all too low, as were all 7 at attractive centres.", "barriers": "Missed. The cross-sections' own had a value for only 11, which missed by 0.02 eV on average, or as much as their size. Of the 16 classical barriers on the curves, 8 were under 0.1 eV, and the rest were 0.12 to 2.3 eV. So a high barrier or a small cross-section here doesn't show that the real capture is slow."}, "known_error": "A random sample, of 69 levels of 25 defects, was repeated in HSE06 in a cell about twice as large, at one k-point. In gaps over 2 eV the levels moved by 0.3% of the gap on average, the relaxation energies by 1.5% of their mean and the barriers by 5% of theirs. In narrower gaps those were 1.3%, 7% and 27%, the last mostly in a few cases. Cross-sections typically moved under twofold, but at worst by over 10⁵ (in Ge). By the later, fuller set of those repeats, about one in nine distances between the minima, and one in seven Huang–Rhys factors, moved by 10% or more. Searching 26 crossings in all coordinates changed their barriers by about 20% of their mean, and lowered 5 by over 0.1 eV. In a small cell, VASP's HSE06 repeated 172 sums of the two relaxation energies to 0.3% of their mean in the wider gaps, and to 0.5% in the narrower. In one more it ended in another electronic state, and was 55% higher. A barrier that rests on an extended curve is rough. Searching 61 defects again, with three times the random moves, found a lower state at 7 of their 183 stable charges (4%).", "definitions": "Q is the mass-weighted distance along the straight line from the higher charge's minimum (x = 0) to the lower's (x = 1). A charge's relaxation energy is its energy at the other's structure above its own minimum. Its phonon energy is from the cell's curvature along Q about that minimum, and its Huang–Rhys factor counts the phonons in its relaxation. A barrier on the curves is the least classical energy at which the two states meet, with the carrier at its band's edge. Tunnelling or a crossing off the line can make a real activation energy far lower, and a repulsive centre's field adds to it. Marcus's is (released − λ)²/4λ, for the mean relaxation energy λ, where the two are within twofold. A capture is inverted if it releases more than the final charge's relaxation energy. Light's energies are vertical ones, between the level and that band's edge. They're given where they lie in the gap and both charges keep the carrier on the defect, and don't show that it glows. A width is at half height, for a Gaussian. It takes one vibration along the line for all those in the cell, and so is narrower than they would give wherever soft and stiff ones both take part. A cross-section is for direct capture by many phonons alone, into one final structure, and is the coefficient over √(3kT/m), with the density-of-states mass. It leaves out capture through excited or hydrogen-like states, other vibrations, Auger capture and light, so a real one can be far larger. The carrier is taken to be in its band, though many oxides trap holes by themselves. A host's atom between the sites, with an empty site beside it, has sometimes just swung aside by about 1 Å, with its bonds whole. A small v is a vacancy.", "notes_with_values_in_HSE06_unless_they_name_another_method": ["Some of these results are doubtful; see the notes after them."], "band_gap_eV": {"HSE06": 3.77, "DD-r²SCAN": 5.0, "HISS": 5.04, "r²SCAN": 2.5}, "level_above_valence_band_eV": {"HSE06": 0.57, "DD-r²SCAN": 1.27, "HISS": 1.34, "r²SCAN": -0.39}, "distance_between_the_minima_u½Å": {"HSE06": 3.08, "DD-r²SCAN": 3.22, "HISS": 3.35, "r²SCAN": 2.84}, "longest_move_of_an_atom_Å": {"HSE06": 0.38, "DD-r²SCAN": 0.4, "r²SCAN": 0.36}, "part_of_each_relaxation_energy_from_ions_beyond_the_cell_eV": 0.32, "states": [{"charge": 2, "net_spin_μB": 1, "structure_in_HSE06": "One O lies between the sites, with 1 N at 1.35 Å and 2 Ge at 1.86 to 2.33 Å. One N lies 0.35 Å from a 3-fold site of O, with 1 O at 1.35 Å and 2 Ge at 1.95 to 1.99 Å. A 3-fold site of O is empty, 1.20 Å from the O and 2.54 Å from the N. Those two atoms are 1.35 Å apart.", "relaxation_is_a_rough_one_from_an_extended_curve_in": "HSE06, DD-r²SCAN and r²SCAN", "relaxation_energy_eV": {"HSE06": 1.63, "DD-r²SCAN": 1.9, "HISS": 1.95, "r²SCAN": 1.26}, "phonon_energy_meV": {"HSE06": 35, "DD-r²SCAN": 36, "HISS": 35, "r²SCAN": 35}, "Huang_Rhys_factor": {"HSE06": 41.0, "DD-r²SCAN": 48.0, "HISS": 50.0, "r²SCAN": 30.0}}, {"charge": 1, "net_spin_μB": 0, "structure_in_HSE06": "One N lies 0.33 Å from a 3-fold site of O, with 1 O at 1.54 Å and 3 Ge at 1.90 to 2.02 Å. Of the host's other atoms, these have drawn apart: Ge–O from 1.88 to 2.82 Å.", "relaxation_energy_eV": {"HSE06": 2.15, "DD-r²SCAN": 2.26, "HISS": 2.28, "r²SCAN": 2.02}, "phonon_energy_meV": {"HSE06": 52, "DD-r²SCAN": 52, "HISS": 52, "r²SCAN": 51}, "Huang_Rhys_factor": {"HSE06": 39.0, "DD-r²SCAN": 41.0, "HISS": 41.0, "r²SCAN": 36.0}}], "electron_capture": {"reaction": "N_O(+2) + e⁻ → N_O(+1)", "centre": "attractive", "energy_released_eV": {"HSE06": 3.21, "DD-r²SCAN": 3.73, "HISS": 3.7, "r²SCAN": 2.89}, "Marcus's_barrier_eV": {"DD-r²SCAN": 0.33, "HISS": 0.3, "r²SCAN": 0.24}, "emitted_light_eV": {"HSE06": 1.05, "DD-r²SCAN": 1.47, "HISS": 1.42, "r²SCAN": 0.88}, "its_width_at_0_K_eV": {"HSE06": 0.66, "DD-r²SCAN": 0.65, "HISS": 0.64, "r²SCAN": 0.68}, "doubts_on_the_cross_section": "An attractive centre often captures much faster through its hydrogen-like states.", "direct_multiphonon_cross_section_at_300_K_cm²": {"HSE06": 1.8e-16, "DD-r²SCAN": 2.5e-18, "HISS": 3.2e-18, "r²SCAN": 6.2e-16}, "its_range_among_the_hybrids_in_decades": 1.9, "in_HSE06": {"coupling_eV_per_u½Å": 0.067, "coupling_taken_at": "N_O(+2)", "Sommerfeld_factor_at_300_K": 13.0, "coefficient_at_300_K_cm³_per_s": 4e-09, "cross_section_cm²": {"150 K": 1e-16, "450 K": 3.4e-16}, "its_activation_energy_near_300_K_eV": 0.04}}, "hole_capture": {"reaction": "N_O(+1) + h⁺ → N_O(+2)", "centre": "repulsive", "energy_released_eV": {"HSE06": 0.57, "DD-r²SCAN": 1.27, "HISS": 1.34, "r²SCAN": -0.39}, "barrier_rests_on_an_extended_curve_in": "DD-r²SCAN, HISS and r²SCAN", "barrier_on_the_curves_eV": {"DD-r²SCAN": 0.07, "HISS": 0.08}, "Marcus's_barrier_eV": {"DD-r²SCAN": 0.08, "HISS": 0.07, "r²SCAN": 0.63}, "absorbed_light_that_frees_the_carrier_eV": {"HSE06": 2.72, "DD-r²SCAN": 3.53, "HISS": 3.62, "r²SCAN": 1.63}, "direct_multiphonon_cross_section_at_300_K_cm²": {"HSE06": 2.3e-20, "DD-r²SCAN": 1.1e-17, "HISS": 8.8e-18, "r²SCAN": "under 1e-24"}, "its_range_among_the_hybrids_in_decades": 2.7, "in_HSE06": {"coupling_eV_per_u½Å": 0.058, "coupling_taken_at": "N_O(+2)", "Sommerfeld_factor_at_300_K": 0.0022, "coefficient_at_300_K_cm³_per_s": 2.4e-13, "cross_section_cm²": {"150 K": 1e-22, "450 K": 4.3e-19}, "its_activation_energy_near_300_K_eV": 0.2}}, "agreement_between_methods": {"the_level_lies": {"in the gap's lower half": "HSE06, DD-r²SCAN and HISS", "outside the gap": "r²SCAN"}, "the_lower_barrier_on_the_curves_is": {"neither, within 0.05 eV or both too high": "HSE06", "the hole's": "DD-r²SCAN and HISS", "the electron's": "r²SCAN"}, "the_electron's_capture_is": {"inverted": "HSE06, DD-r²SCAN, HISS and r²SCAN"}, "the_hole's_capture_is": {"not inverted": "HSE06, DD-r²SCAN, HISS and r²SCAN"}, "range_of_λ_among_the_hybrids_as_percent_of_its_mean": 11}, "atoms_in_HSE06": {"orbital_that_takes_the_carrier": "By Löwdin's projections at x = 0.5 and one k-point, which can make like atoms differ, it has 57% on N1 (mostly p), 15% on O1 (mostly p) and 6% on O3 (mostly p), and 2% on the half of the atoms that is furthest from the defect.", "bonds_and_near_distances_that_change_most_Å_from_+2_to_+1": ["Ge1–N1 2.319 → 1.903", "Ge4–O1 2.328 → 1.931", "O1–N1 1.353 → 1.536", "O2–Ge6 2.230 → 2.125", "Ge3–O5 1.835 → 1.902", "O4–Ge1 1.743 → 1.810"], "columns": "atom | place at x = 0, in Å from the defect's middle | move to x = 1, in Å | moments at x = 0 and 1, in μB | Bader charges likewise", "nearest_atoms": ["O1 | 0.01 -0.06 0.09 | -0.37 -0.07 0.06 | 0.17 0.00 | -0.79 -0.92", "N1 | 1.00 0.14 -0.81 | -0.08 0.13 0.21 | 0.63 0.00 | -0.48 -0.93", "Ge1 | 0.33 1.60 0.86 | 0.10 -0.10 -0.10 | 0.03 0.00 | 2.58 2.60", "Ge2 | 0.30 1.32 -2.21 | -0.02 -0.03 0.05 | 0.02 0.00 | 2.58 2.57", "Ge3 | 2.60 -1.03 -0.71 | -0.10 0.04 0.02 | 0.01 0.00 | 2.60 2.58", "Ge4 | -1.89 -1.00 -0.86 | 0.09 0.05 0.04 | 0.01 0.00 | 2.60 2.63", "Ge5 | -1.95 -1.05 2.31 | 0.01 0.00 -0.02 | 0.00 0.00 | 2.58 2.58", "O2 | -2.53 -1.63 0.71 | -0.03 -0.04 0.00 | 0.00 0.00 | -1.28 -1.29", "O3 | 1.71 -1.84 -2.17 | -0.02 0.01 0.01 | 0.05 0.00 | -1.30 -1.32", "O4 | -0.62 2.12 2.23 | 0.07 -0.01 -0.07 | 0.01 0.00 | -1.30 -1.31", "O5 | 3.92 -2.30 -0.71 | -0.04 0.02 0.01 | 0.00 0.00 | -1.32 -1.31", "Ge6 | -4.12 -3.20 0.72 | 0.04 0.04 0.00 | 0.00 0.00 | 2.61 2.62"]}, "curves_in_HSE06": {"columns": "x | Q in u½Å | the cell's energy in eV above its own minimum, of N_O(+2) | of N_O(+1). Brackets mark a point that the curve leaves out, as one charge's electrons are changing their state there or before it, and a dash one that wasn't obtained.", "points": ["-1.37 | -4.22 | 2.591 | (6.531)", "-1.00 | -3.08 | 1.397 | (5.088)", "-0.66 | -2.02 | 0.601 | 3.851", "-0.32 | -0.99 | 0.143 | 2.768", "0.00 | 0.00 | 0.000 | 1.830", "0.25 | 0.77 | 0.085 | 1.160", "0.50 | 1.54 | 0.337 | 0.582", "0.75 | 2.31 | 0.729 | 0.165", "1.00 | 3.08 | (1.035) | 0.000", "1.24 | 3.82 | (1.239) | 0.192", "1.41 | 4.36 | (1.670) | 0.633", "1.59 | 4.91 | (2.462) | 1.437", "1.76 | 5.44 | (3.657) | 2.644"]}, "host_crystal": {"primitive_cell_Å": ["0.0000 0.0000 2.8701", "4.4116 0.0000 0.0000", "0.0000 4.4116 0.0000"], "supercell_matrix": [[3, 0, 2], [-3, 2, 0], [-3, 0, 2]], "nearest_image_Å": 12.3, "means_over_directions_in_r²SCAN": {"optical_permittivity": 4.02, "static_permittivity": 13.1, "mean_longitudinal_optical_phonon_meV": 91}, "masses_of_one_band_and_valley_in_HSE06": {"electron": {"density_of_states": 0.27, "harmonic_mean": 0.27}, "hole": {"density_of_states": 1.3, "harmonic_mean": 1.3}}}, "notes_on_the_results": {"notes_with_values_in_HSE06_unless_they_name_another_method": ["This N_O(+2) lies 0.06 eV above the lowest that was found at that charge. The level between the two charges' lowest states is at 0.62 eV from the valence band's edge.", "N_O(+2) is never the lowest charge (a negative U), by at least 0.23 eV: +4 and 0 are equal at 0.41 eV from the valence band's edge.", "N_O(+1) is never the lowest charge (a negative U), by at least 0.44 eV: +4 and 0 are equal at 0.41 eV from the valence band's edge.", "When the lowest N_O(+2) was given an electron, it relaxed to a state 0.74 eV above the lowest N_O(+1).", "In HISS the carrier changes its orbital on the defect between the minima. The curves keep to one orbital, so barriers beyond that change are less sure.", "In r²SCAN the level lies outside the gap, so one of the two charges would give up its carrier to a band."]}, "run_times": ["HSE06 relaxation and search for lower electronic states in our DFT code, 4 runs (144 atoms): 18 to 30 s each on one H100.", "HSE06 in our DFT code: both charges' relaxations, the points of both curves, and the searches for lower electronic states (144 atoms): 178 s on one H100.", "HSE06 relaxation of the perfect supercell, and band edges in the primitive cell, in our DFT code (144 atoms): 15 s on one H100.", "HSE06 electron–phonon couplings with the band edges in our DFT code (144 atoms): 75 s on one H100.", "DD-r²SCAN in our DFT code: both charges' relaxations, the points of both curves, and the searches for lower electronic states (144 atoms): 212 s on one H100.", "DD-r²SCAN relaxation of the perfect supercell, and band edges in the primitive cell, in our DFT code (144 atoms): 16 s on one H100.", "HISS in our DFT code: both charges' relaxations, the points of both curves, and the searches for lower electronic states (144 atoms): 183 s on one H100.", "HISS relaxation of the perfect supercell, and band edges in the primitive cell, in our DFT code (144 atoms): 26 s on one H100.", "r²SCAN in our DFT code: both charges' relaxations, the points of both curves, and the searches for lower electronic states (144 atoms): 637 s on 32 vCPUs (AMD EPYC 9755).", "r²SCAN relaxation of the perfect supercell, and band edges in the primitive cell, in our DFT code (144 atoms): 33 s on 32 vCPUs (Intel Xeon)."]}